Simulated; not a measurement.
{"formula": "PdCrSbO6", "space_group": "P4_2nm", "property": "band gap", "method": {"name": "HSE06, without phonons or spin–orbit coupling, but for the values that name the coupling", "program": "dft", "known_error": "In our tests on 44 magnetic insulators of 3d metals, HSE06 missed the measured gap, mostly an edge of absorption, by 0.7 eV on average, and was usually too wide."}, "notes": ["Whether the gap is direct is judged in the zone of the magnetic cell, which is twice as large as the crystal's primitive cell and folds its bands.", "That is with the moments along c, and is only an estimate, since a magnet's band edges may be other states in the two methods.", "The remaining notes are on the crystal's structure and ground state.", "r²SCAN+U can choose the wrong magnetic order, or give one to a crystal that really has none."], "structure": {"cell": {"a": 4.572, "c": 9.241}, "sites": [["Pd", "2a", 0, 0, 0], ["Cr", "2a", 0, 0, 0.333], ["Sb", "2a", 0, 0, 0.6658], ["O", "4c", 0.1925, 0.1925, 0.1689], ["O", "4c", 0.1924, 0.1924, 0.4993], ["O", "4c", 0.1946, 0.1946, 0.8315]], "relaxed_in": "r²SCAN+U (U = 1 eV on Cr)", "starting_structure": "a calculated one from the Alexandria database"}, "values": {"band_gap_eV": 2.13, "gap_type": "indirect", "least_direct_gap_eV": 2.16, "band_gap_with_spin_orbit_eV": 2.14, "sizes_of_the_largest_moments_within_atomic_spheres_μB": {"Cr": 2.42}}, "ground_state": {"method": "r²SCAN+U", "program": "dft", "energy_above_hull_meV_per_atom": 7, "band_gap_eV": 0.8, "band_gap_with_spin_orbit_eV": 0.81, "magnetic_order": "antiferromagnetic"}, "notes_on_the_results": {"notes": ["The gap with spin–orbit coupling is HSE06's, plus the 0.01 eV that the coupling adds to the gap in r²SCAN+U on this structure."]}, "run_times": {"this_property": ["HSE06 single point with band energies (36 atoms, 32 k-points, bands at 4 k-points, spin-polarised): 96 s on 32 vCPUs (AMD EPYC)."]}}